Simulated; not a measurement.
{"formula": "YNiSi3", "space_group": "Cmmm", "property": "Seebeck coefficient against doping and temperature", "of": {"carriers": "electrons"}, "method": {"name": "Boltzmann equation at a constant relaxation time, on r²SCAN's bands with spin–orbit coupling", "program": "The DFT code and BoltzTraP2 26.3.1", "known_error": "In our tests on six undoped semimetals at 300 K, it had the wrong sign in four, and missed the measured coefficients by 9 to 177 μV/K. In later tests with the DFT code on ScAs and WSi₂, whose bands overlap by over 1 eV, it had the right signs, and missed their small coefficients by up to 7 μV/K. Our only test on a doped crystal whose bands overlap by over 0.1 eV in r²SCAN was Cu₃SbSe₄, which is really a semiconductor, and there it missed measured coefficients by up to 340 μV/K."}, "notes": ["Each mass is that of one parabolic band with as many electrons and the same conductivity or Seebeck coefficient. Those are of the electrons alone, and count the undoped crystal's own among them.", "The values without an axis are for grains of all orientations side by side.", "While one sign of carrier conducts, the coefficient depends on how the relaxation time changes with energy, and not on its length. The second set of values has scattering in proportion to the density of states, which in doped crystals missed measurements by more, nearly always falling short, and sometimes had the wrong sign. Among undoped semimetals it had the measured sign in CoSi, NbP, NbAs, TaAs and ScAs, but on r²SCAN's bands not in Fe₂VAl.", "Doping only moves the Fermi level in the static crystal's bands, which is crude at 10²¹ per cm³. Phonon drag and polarons are left out, and whether the crystal can be so doped or so heated isn't calculated."], "caution": "Some of these results are doubtful; see the notes after them.", "values": {"seebeck_coefficient_microvolt_per_K": null}, "structure": {"cell": {"a": 3.925, "b": 20.932, "c": 3.955}, "sites": [["Y", "4i", 0, 0.1687, 0], ["Ni", "4j", 0, 0.3902, 0.5], ["Si", "4i", 0, 0.4438, 0], ["Si", "4j", 0, 0.0562, 0.5], ["Si", "4j", 0, 0.2824, 0.5]], "relaxed_in": "r²SCAN", "starting_structure": "a calculated one from the Materials Project"}, "ground_state": {"method": "r²SCAN", "program": "dft", "energy_above_hull_meV_per_atom": 0, "magnetic_order": "none"}, "notes_on_the_results": {"notes": ["The interpolation misses further points by about 18 meV, which is more than our check allows. So the figures are only a guide, and aren't counted as this crystal's values.", "The undoped crystal's own electrons and holes change the coefficient by 10 μV/K or more up to 10²¹ per cm³ at 300 K, up to 10²¹ at 600 K and up to 10²¹ at 900 K, and the second set's often at heavier doping and lower temperature too. Those values, of which some even have their sign reversed, hang on the overlap, and on giving electrons and holes the same relaxation time.", "The bands have an overlap of 2.33 eV, against an overlap of 2.25 eV without spin–orbit coupling. A narrow gap or an overlap can change much with the method, and these results with it.", "Within 0.3 eV of their bottom, the conduction bands have minima at the zone-boundary point k = (0.5, 0.5, 0.5) (one valley). Here k is in the reciprocal axes of the conventional cell. Valleys with a barrier of under 15 meV between them count as one.", "BoltzTraP2 interpolated the bands from 830 k-points that symmetry leaves distinct, and misses further points in and around the overlap by about 18 meV.", "If the real crystal has a gap, even HSE06 may leave it too narrow or closed, since the structure was relaxed without one, which can move the bonds that set it.", "The undoped values hang on the overlap, and the coefficient above all on the assumption that electrons and holes have the same relaxation time. At 300, 600 and 900 K the two sets disagree even in its sign, so the bands alone don't settle it.", "No doping that was calculated gives the coefficient the carriers' own sign, so they have no power factor."]}, "run_times": {"this_property": ["r²SCAN+SOC single point with band energies, 4 runs (10 atoms, 432 k-points): from 22 s (bands at 60 k-points) to 47 s (bands at 265 k-points) on 16 vCPUs (AMD EPYC), summing to 2.6 min.", "BoltzTraP2, band interpolation and Boltzmann transport (10 atoms, 15 bands, 830 irreducible k-points): 29 s on 4 vCPUs (AMD EPYC).", "BoltzTraP2, band interpolation and search for valleys (10 atoms, 15 bands, 830 irreducible k-points): 22 s on 4 vCPUs (AMD EPYC).", "Together these used 45 vCPU-minutes."]}}